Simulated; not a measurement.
{"formula": "Sb2Se3", "space_group": "Pnma", "property": "a dopant's or impurity's charge states, levels and formation energy", "of": {"defect": "S on Se's site", "site": ["Se", "4c", 0.2104, 0.25, 0.3061]}, "series": ["Guests on Se's site in Sb2Se3 (Pnma)", "S on Se's site in different crystals"], "results": {"r²SCAN+rVV10": {"method": {"name": "r²SCAN+rVV10 supercell at one k-point, searched from several starting structures in PBEsol, corrected for its size, and set against HSE06's band edges, with the energies of the states that are stable or nearly so from a larger supercell of 120 atoms at four k-points", "program": "VASP 6.6.1 for the supercells and the alignment of the band edges, and our DFT code for the host's permittivities, gap in HSE06 and competing phases, with our own scripts for the search, the relaxations and the size correction", "known_error": "As it's run here, against 16 measured levels of s and p elements on a site (12 in Si or Ge), this method was 0.09 eV off on average, or 7% of the gap (34% at worst), where guessing mid-gap is 31% off. That passed our mark. It gave no value for 2 more. The tests of the method as it's run here weren't blind: the calculation, and our rules for which values count, were refined after results on those cases had been seen, though nothing was fitted to them. Formation energies were checked only for 8 interstitial 3d metals in Si, and were 0.43 eV (16%) from measured ones on average, and mostly too low.", "formation_energies": "They are VASP's, all lowered by 0.02 eV, which is our DFT code's difference from it on single points at a charge of 0, each with its own elements. That is because VASP's PAW files here are lighter."}, "values": {"host_band_gap_in_HSE06_eV": 1.41, "stable_charges": [2, 0], "further_charges_may_be_stable": true, "transition_levels": [{"charges": "+2/0", "above_valence_band_eV": 0.03, "below_conduction_band_eV": 1.39}], "formation_energy_with_fermi_level_at_valence_band_top_eV": {"+2": -0.01, "0": 0.04}, "formation_energy_with_fermi_level_in_mid_gap_eV": 0.04, "growth_for_these_energies": {"favours_the_defect": "most", "chemical_potentials_from_elements_at_0_K_eV": {"S": -0.53, "Se": -0.48}, "in_equilibrium_with": ["solid Sb₂S₃ from the Materials Project"]}}, "bader_charges": {"method": "Bader's partition of r²SCAN+rVV10's density in our DFT code, on VASP's structures and spins, in units of e. They are usually much smaller than formal charges.", "by_the_cell's_charge": {"+2": {"guest": -0.53, "atom_that_it_replaces": -0.64, "nearest_neighbours": [{"element": "Sb", "count": 2, "mean_charge": 1.08, "in_the_perfect_crystal": 1.01}, {"element": "Se", "count": 1, "mean_charge": -0.31, "in_the_perfect_crystal": -0.68}]}, "0": {"guest": -0.82, "atom_that_it_replaces": -0.64, "nearest_neighbours": [{"element": "Sb", "count": 3, "mean_charge": 1.07, "in_the_perfect_crystal": 1.01}]}}}, "second_code": {"method": "Our DFT code repeated the stable states in r²SCAN+rVV10 as single points on VASP's structures and spins, with its own PAW files and its own energies of the elements. It then searched each for a lower electronic state, with the spin free and the atoms held. The structures, the band edges, any change in a larger supercell and any hydrogen-like estimate are taken from the first calculation, so those aren't checked.", "levels_above_valence_band": {"(+2/0)": {"VASP_eV": 0.03, "dft_eV": 0.03, "difference_as_percent_of_the_gap": 0.5}}, "formation_energy_from_the_elements_in_mid_gap": {"VASP_eV": 0.01, "dft_eV": -0.01}, "search_by_charge": {"+2": "It found no state more than 0.05 eV lower.", "0": "It found no state more than 0.05 eV lower."}}}, "HSE06": {"method": {"name": "HSE06 supercell at one k-point, with the atoms relaxed from where r²SCAN+rVV10 left them after a search in PBEsol, and corrected for its size, with r²SCAN+rVV10's changes of energy in a larger supercell of 120 atoms at four k-points", "program": "Our DFT code, after the semilocal runs in VASP 6.6.1, with our own scripts for the search, the relaxations and the size correction", "known_error": "As it's run here, against 18 measured levels of s and p elements on a site (13 in Si or Ge), this method was 0.08 eV off on average, or 9% of the gap (36% at worst), and mostly too high, where guessing mid-gap is 32% off. That passed our mark. The tests of the method as it's run here weren't blind: the calculation, and our rules for which values count, were refined after results on those cases had been seen, though nothing was fitted to them."}, "values": {"host_band_gap_eV": 1.44, "stable_charges": [2, 0], "further_charges_may_be_stable": true, "transition_levels": [{"charges": "+2/0", "above_valence_band_eV": 0.09, "below_conduction_band_eV": 1.35}]}}, "DD-RSH-CAM": {"method": {"name": "DD-RSH-CAM supercell at one k-point, with the atoms relaxed from where r²SCAN+rVV10 left them after a search in PBEsol, and corrected for its size, with r²SCAN+rVV10's changes of energy in a larger supercell of 120 atoms at four k-points", "program": "Our DFT code, after the semilocal runs in VASP 6.6.1, with our own scripts for the search, the relaxations and the size correction", "known_error": "As it's run here, against 16 measured levels of s and p elements on a site (13 in Si or Ge), this method was 0.10 eV off on average, or 10% of the gap (42% at worst), and mostly too high, where guessing mid-gap is 31% off. That passed our mark. It gave no value for 2 more. The tests of the method as it's run here weren't blind: the calculation, and our rules for which values count, were refined after results on those cases had been seen, though nothing was fitted to them."}, "values": {"host_band_gap_eV": 1.37, "stable_charges": [2, 0], "further_charges_may_be_stable": true, "transition_levels": [{"charges": "+2/0", "above_valence_band_eV": 0.05, "below_conduction_band_eV": 1.32}]}}}, "agreement": "The functionals r²SCAN+rVV10, HSE06 and DD-RSH-CAM agree that this defect can turn positive (a donor level), and that it is stable at a charge of +2 and 0. A level counts here however deep it is, and needn't dope the crystal. Further charges may be stable in each. The one level that can be compared is (+2/0): r²SCAN+rVV10, HSE06 and DD-RSH-CAM put it 2%, 6% and 4% of the way up their gaps, and differ by 4% of the gap. These results aren't independent: the hybrids start from r²SCAN+rVV10's structures and spins, or from each other's, and try no other charge, and r²SCAN+rVV10 takes HSE06's band edges.", "formation_energy_from_the_elements_in_mid_gap": {"about": "The guest comes from its element at 0 K, and any atom that it replaces returns to its own, so no compound limits their chemical potentials. The Fermi level is in the middle of HSE06's gap, and each method has its own lowest charge there. The elements have r²SCAN's structures and magnetic orders in each method, but for weak moments and moves worth under 0.05 eV, and any change that r²SCAN found in a larger supercell is added in each. Unless it's noted otherwise, the r²SCAN and rev-vdW-DF2 values are VASP's, shifted by our DFT code's difference from it on single points in r²SCAN. The HSE06 value comes from the same code and supercells as its levels, with no dispersion forces. The rev-vdW-DF2 value comes from single points in VASP on r²SCAN's structures and spins, at each charge within 0.5 eV of the lowest in r²SCAN. HSE06's and rev-vdW-DF2's formation energies haven't been checked against measurements.", "r²SCAN+rVV10": {"program": "VASP, shifted towards our DFT code", "charge": 0, "energy_eV": -0.01}, "HSE06": {"program": "our DFT code", "charge": 0, "energy_eV": 0.02, "by_charge_with_fermi_level_at_valence_band_top_eV": {"+2": -0.16, "0": 0.02}}, "rev-vdW-DF2": {"program": "VASP, shifted towards our DFT code", "charge": 0, "energy_eV": -0.04}, "agreement": {"on_the_sign": "too near zero to tell", "spread_eV": 0.06}}, "explaining_quantities": {"about": "These are for the first supercell, and the charges that came out stable, except those whose energy is only an estimate. Each functional relaxes from the last one's structure, and stops once it's predicted to gain under 8 meV more (16 in r²SCAN, after its first step), so distances may be a few hundredths of an Å off its own minimum, or still the last one's. One k-point can split bonds that should be equal, by as much as 6% for a soft centre in a narrow gap, and so a splitting of that size doesn't show a real distortion. A guest's move off its site may be false too. Orbitals are Kohn–Sham ones at the supercell's one k-point, which misses the band edges, and count from that functional's own valence-band top with no correction for the cell's charge, so they aren't transition levels. The nearest atoms needn't all be bonded.", "host_band_edges_on_r²SCAN+rVV10's_structure_with_the_mean_potentials_aligned": {"r²SCAN+rVV10": {"valence_band_top_eV": 0.0, "conduction_band_bottom_eV": 1.09}, "HSE06": {"valence_band_top_eV": -0.21, "conduction_band_bottom_eV": 1.21}}, "host_static_permittivity_in_r²SCAN_principal_values": [12.8, 101.4, 108.6], "r²SCAN+rVV10": {"moments_and_shares": "within VASP's atomic spheres", "nearest_atoms_of_the_replaced_atom_Å": {"Sb": [2.67, 2.8, 2.8]}, "by_charge": {"+2": {"nearest_atoms_Å": {"Se": [2.29], "Sb": [2.71, 2.74]}, "guest_off_its_site_Å": 0.84, "largest_move_of_a_host_atom_Å": 0.6, "the_cell's_moment_μB": 0, "highest_filled_orbital": {"eV": -0.11, "percent_on_the_guest": 2}, "lowest_empty_orbital": {"eV": 1.07, "percent_on_the_guest": 17}}, "0": {"no_atom_moved_in_this_functional": true, "nearest_atoms_Å": {"Sb": [2.54, 2.68, 2.7]}, "guest_off_its_site_Å": 0.15, "largest_move_of_a_host_atom_Å": 0.07, "the_cell's_moment_μB": 0, "highest_filled_orbital": {"eV": -0.12, "percent_on_the_guest": 2}, "lowest_empty_orbital": {"eV": 1.36, "percent_on_the_guest": 1}}}}, "HSE06": {"moments_and_shares": "Hirshfeld's and Voronoi's, in our DFT code", "nearest_atoms_of_the_replaced_atom_Å": {"Sb": [2.64, 2.78, 2.79]}, "by_charge": {"+2": {"nearest_atoms_Å": {"Se": [2.24], "Sb": [2.68, 2.72]}, "guest_off_its_site_Å": 0.89, "largest_move_of_a_host_atom_Å": 0.65, "the_cell's_moment_μB": 0, "highest_filled_orbital": {"eV": -0.13, "percent_on_the_guest": 2}, "lowest_empty_orbital": {"eV": 1.66, "percent_on_the_guest": 9}}, "0": {"no_atom_moved_in_this_functional": true, "nearest_atoms_Å": {"Sb": [2.51, 2.66, 2.69]}, "guest_off_its_site_Å": 0.15, "largest_move_of_a_host_atom_Å": 0.07, "the_cell's_moment_μB": 0, "highest_filled_orbital": {"eV": -0.13, "percent_on_the_guest": 1}, "lowest_empty_orbital": {"eV": 1.78, "percent_on_the_guest": 1}}}}, "DD-RSH-CAM": {"moments_and_shares": "Hirshfeld's and Voronoi's, in our DFT code", "nearest_atoms_of_the_replaced_atom_Å": {"Sb": [2.66, 2.78, 2.79]}, "by_charge": {"+2": {"nearest_atoms_Å": {"Se": [2.24], "Sb": [2.68, 2.72]}, "guest_off_its_site_Å": 0.88, "largest_move_of_a_host_atom_Å": 0.64, "the_cell's_moment_μB": 0, "highest_filled_orbital": {"eV": -0.13, "percent_on_the_guest": 2}, "lowest_empty_orbital": {"eV": 1.56, "percent_on_the_guest": 10}}, "0": {"no_atom_moved_in_this_functional": true, "nearest_atoms_Å": {"Sb": [2.52, 2.66, 2.68]}, "guest_off_its_site_Å": 0.15, "largest_move_of_a_host_atom_Å": 0.07, "the_cell's_moment_μB": 0, "highest_filled_orbital": {"eV": -0.13, "percent_on_the_guest": 1}, "lowest_empty_orbital": {"eV": 1.7, "percent_on_the_guest": 1}}}}}, "structure": {"host": {"relaxed_in": "r²SCAN+rVV10", "relaxed_by": "our DFT code", "cell": {"a": 12.011, "b": 3.989, "c": 11.609}, "sites": [["Sb", "4c", 0.0304, 0.25, 0.171], ["Sb", "4c", 0.3552, 0.25, 0.9615], ["Se", "4c", 0.0531, 0.25, 0.6286], ["Se", "4c", 0.2104, 0.25, 0.3061], ["Se", "4c", 0.3721, 0.25, 0.5542]], "starting_structure": "a measured one from the Crystallography Open Database"}, "defect_in_r²SCAN+rVV10": {"supercell_vectors_Å": [[0.0, 0.0, -11.609], [0.0, -11.966, 0.0], [-12.011, 0.0, 0.0]], "the_16_nearest_atoms_from_the_guest_by_charge_Å": {"+2": [["Se", 1.5, -0.04, 1.73], ["Sb", -1.21, 2.04, 1.29], ["Sb", -1.22, -2.1, 1.27], ["Sb", 3.48, 0.03, -0.52], ["Se", -2.34, -0.01, 3.09], ["Se", -0.42, 3.94, -0.68], ["Se", -3.52, 1.96, 0.11], ["Se", -3.53, -1.97, 0.09], ["Sb", -2.98, -0.06, -2.76], ["Se", -0.42, -3.99, -0.69], ["Se", -1.35, 1.85, -3.48], ["Se", 2.41, 2.03, -2.84], ["Se", 2.41, -2.03, -2.84], ["Se", -1.37, -1.98, -3.56], ["Se", 1.55, 3.99, 2.1], ["Se", 1.55, -4.03, 2.1]], "0": [["Sb", -1.99, -0.01, -1.57], ["Sb", -0.64, 1.95, 1.72], ["Sb", -0.64, -1.98, 1.71], ["Se", 2.08, -0.02, 2.79], ["Se", -0.82, 1.96, -2.96], ["Se", -0.82, -2.0, -2.96], ["Se", -3.03, -1.98, 0.69], ["Se", -3.03, 2.01, 0.69], ["Se", 0.14, 3.98, -0.07], ["Se", 0.14, -3.98, -0.07], ["Sb", 4.01, 0.05, 0.21], ["Se", -1.73, 0.01, 3.67], ["Se", 3.0, -1.98, -2.14], ["Se", 3.0, 2.01, -2.12], ["Sb", 1.89, -0.01, -4.06], ["Sb", -2.01, 3.97, -1.63]]}}}, "notes": {"on all the methods": ["Charges from +2 to −2 were calculated, in a supercell of 60 atoms whose images lie 11.6 Å apart. There, at one mean-value k-point, away from Γ, VASP relaxed 86 defect structures with PBEsol, and then, with r²SCAN+rVV10, the best at each charge that the defect held. A relaxation stops, often at its first step in the second functional, once it is predicted to gain under 4 meV more in the first or 8 meV in the second (16 after its first step), and that gain is counted. One that runs out of steps may have up to 50 meV left. The size correction (after Kumagai and Oba) uses a static permittivity of 13 to 109 by axis. Of the structures in PBEsol, 16 began from random distortions on the reported site, at charges of +2 and 0, and eleven of these came to no usable end. Where PBEsol left other forms near the best there, the lowest few were relaxed in r²SCAN+rVV10 too. Last, two in PBEsol began from the best structure of a nearby charge. That stage found no clearly lower state that is counted. Each of three sites of Se had its own search through the charges. The numbers here are for the site Se2, on which the defect costs least in r²SCAN+rVV10, to within 0.1 eV, in mid-gap.", "That near the valence-band top, and at so high a charge, (+2/0) may not lie in the gap at all, given the error of the correction for the cell's size.", "The levels on the other sites are only for information, and are from r²SCAN+rVV10's energies in the first supercell, counted from HSE06's valence-band top. On Se1 it costs 0.01 eV less in mid-gap, and has no level in the gap. On Se3 it costs 0.01 eV more in mid-gap, and has (+2/0) at 0.10 eV.", "An electron that might trap itself beside it wasn't sought.", "Only the nearest neighbours are listed, so longer bonds may be left out.", "An element's sites are numbered in the order in which the structure lists them.", "Every value leaves out spin–orbit coupling, which in r²SCAN+rVV10 narrows the host's gap by 0.09 eV (8%).", "The host was relaxed with its symmetry kept. On a coarser k-mesh that both codes took, VASP's gap with the supercell's PAW files differs from our DFT code's in HSE06 by −0.030 eV (−2.1%), and in DD-RSH-CAM by −0.054 eV (−4.0%). The conduction-band bottom is set by our DFT code's gap, so depths below it from VASP's cells would change by as much against VASP's own.", "DD-RSH-CAM's share of exact exchange comes from the electronic permittivity in r²SCAN, and wasn't made self-consistent. Fitted to the screening in the random-phase approximation on r²SCAN's bands, its inverse range is 1.19 Å⁻¹.", "The search can still miss a lower structure. In 91 settled defects of a random sample, twelve further random starting structures at each charge that they held lowered the least energy at some Fermi level by over 0.1 eV in 11, in r²SCAN's first supercell. The median of those falls was 0.4 eV (17% of the gap), and the largest 1.9 eV. Counting unstable charges too, 27 of 424 states fell by over 0.1 eV. This record's values include no such further random structures.", "To scale any error here, 0.1 eV is 7.1% of this crystal's gap in HSE06. The tests and other runs of ours that the methods' notes cite mostly used earlier builds of the programs."], "on r²SCAN+rVV10": ["Aligned by the mean electrostatic potential, HSE06's valence-band top lies 0.21 eV below r²SCAN+rVV10's, and its conduction-band bottom 0.12 eV above r²SCAN+rVV10's, whose gap is 1.09 eV with the supercell's settings. Unless it is said below, a deep level stays put while those edges move, so its depth changes by that edge's shift.", "With r²SCAN+rVV10, VASP also relaxed the states that are stable or nearly so in a larger supercell, of 120 atoms whose images lie 16.7 Å apart, and corrected them likewise. That changed their energies by +0.16 eV at +2 and +0.01 eV at 0. In that cell they and the perfect crystal were last relaxed with four k-points in place of one, which by itself changed their energies by up to 0.02 eV. The results include those changes, while the structures are the first cell's. Any other charge takes the change of the nearest one that was repeated. Counting from the valence-band top, the first cell alone gave (+2/0) at 0.10 eV.", "The level (+2/0) takes more than one electron at once, and there the charge +1 lies at most 0.02 eV higher (which is what a free hole adds to the charge of 0), so the size of any negative U isn't known.", "At a charge of 0, it has 3 Sb at 2.54 to 2.70 Å, where Se had 3 Sb at 2.67 to 2.80 Å. At a charge of +2, it has 1 Se at 2.29 Å and 2 Sb at 2.71 to 2.74 Å, where Se had 3 Sb at 2.67 to 2.80 Å (of which 1 Sb is now 4.06 Å away), and lies 0.8 Å off the site.", "The level (+2/0) lies inside r²SCAN's own valence band, and would leave the gap if it moved with that edge to HSE06's.", "The chemical potentials rest on energies at 0 K in r²SCAN+rVV10, by our DFT code, of the elements, the host and any competing phases, each relaxed within its symmetry and searched for lower magnetic states in small cells. Those phases were picked from lists of known and predicted crystals by earlier calculations and learned potentials' estimates, so one may have been missed. Unmeasured cells that seem to be only the host with a little of the guest weren't counted.", "The formation energy depends only on the difference between the two chemical potentials, and other pairs may give the same."], "on HSE06": ["Our DFT code then relaxed the perfect cell and two of the defect's structures in HSE06, on the same lattice but without dispersion forces. The perfect cell's atoms moved by up to 0.03 Å, which gained 0.14 eV, and the defect's structures were given the same moves beforehand. The valence-band top and the gap of 1.44 eV are HSE06's by our DFT code for the crystal's own cell, whose atoms were relaxed likewise, but on a k-mesh and with its symmetry kept. That widened the gap by 0.03 eV.", "At each structure's end our DFT code searched for a lower electronic state, with the net spin free. The atoms were held in that search, so it can miss a state that is lower only once they have moved. For the states that count it found none more than 0.03 eV lower.", "With r²SCAN+rVV10, VASP also relaxed the states that are stable or nearly so in a larger supercell, of 120 atoms whose images lie 16.7 Å apart, and corrected them likewise. That changed their energies by +0.16 eV at +2 and +0.01 eV at 0. In that cell they and the perfect crystal were last relaxed with four k-points in place of one, which by itself changed their energies by up to 0.02 eV. HSE06 wasn't run in that cell, and its energies at those charges are given the same changes. Any other charge takes the change of the nearest one that was repeated.", "As the Fermi level rises through the gap, the defect's charge goes from +2 to 0. (+2/0) lies 0.09 eV above the valence-band top and 1.35 eV below the conduction-band bottom. It takes more than one electron at once, and there the charge +1 lies at most 0.09 eV higher (which is what a free hole adds to the charge of 0), so the size of any negative U isn't known. No negative state was found to be stable in the gap.", "Counting from the valence-band top, the study from r²SCAN+rVV10's energies, in HSE06's gap of 1.41 eV on r²SCAN's structure, has (+2/0) at 0.02 eV.", "At a charge of 0, it has 3 Sb at 2.51 to 2.69 Å, where Se had 3 Sb at 2.64 to 2.79 Å. At a charge of +2, it has 1 Se at 2.24 Å and 2 Sb at 2.68 to 2.72 Å, where Se had 3 Sb at 2.64 to 2.79 Å (of which 1 Sb is now 4.12 Å away), and lies 0.9 Å off the site.", "The defect's own relaxation in HSE06 gained 0.06 eV at +2 and 0.00 eV at 0."], "on DD-RSH-CAM": ["Our DFT code then relaxed the perfect cell and two of the defect's structures in DD-RSH-CAM, on the same lattice but without dispersion forces. The perfect cell's atoms moved by up to 0.03 Å, which gained 0.07 eV, and the defect's structures were given the same moves beforehand. The valence-band top and the gap of 1.37 eV are DD-RSH-CAM's by our DFT code for the crystal's own cell, whose atoms were relaxed likewise, but on a k-mesh and with its symmetry kept. That widened the gap by 0.02 eV. DD-RSH-CAM's share of exact exchange falls from 100% at short range to 7% at long range, which is the inverse of the crystal's electronic permittivity, and is half way between at 0.4 Å.", "At each structure's end our DFT code searched for a lower electronic state, with the net spin free. The atoms were held in that search, so it can miss a state that is lower only once they have moved. For the states that count it found none more than 0.03 eV lower.", "With r²SCAN+rVV10, VASP also relaxed the states that are stable or nearly so in a larger supercell, of 120 atoms whose images lie 16.7 Å apart, and corrected them likewise. That changed their energies by +0.16 eV at +2 and +0.01 eV at 0. In that cell they and the perfect crystal were last relaxed with four k-points in place of one, which by itself changed their energies by up to 0.02 eV. DD-RSH-CAM wasn't run in that cell, and its energies at those charges are given the same changes. Any other charge takes the change of the nearest one that was repeated.", "As the Fermi level rises through the gap, the defect's charge goes from +2 to 0. (+2/0) lies 0.05 eV above the valence-band top and 1.32 eV below the conduction-band bottom. It takes more than one electron at once, and there the charge +1 lies at most 0.05 eV higher (which is what a free hole adds to the charge of 0), so the size of any negative U isn't known. No negative state was found to be stable in the gap.", "Counting from the valence-band top, the study from r²SCAN+rVV10's energies, in HSE06's gap of 1.4 eV, has (+2/0) at 0.02 eV. That puts (+2/0) 1.39 eV below HSE06's conduction-band bottom.", "At a charge of 0, it has 3 Sb at 2.52 to 2.68 Å, where Se had 3 Sb at 2.65 to 2.79 Å. At a charge of +2, it has 1 Se at 2.24 Å and 2 Sb at 2.68 to 2.72 Å, where Se had 3 Sb at 2.65 to 2.79 Å (of which 1 Sb is now 4.12 Å away), and lies 0.9 Å off the site.", "The defect's own relaxation in DD-RSH-CAM gained 0.04 eV at +2 and 0.00 eV at 0."]}, "run_times": ["HSE06 single point, with a search for lower states, in our DFT code (60 atoms): 223 s on 8 vCPUs (AMD EPYC).", "HSE06 relaxation, with a search for lower states, in our DFT code, 3 runs (60 atoms): 258 to 1,216 s each on 8 vCPUs (AMD EPYC, Intel Xeon).", "HSE06 band edges of the host in our DFT code (20 atoms): 21 s on 16 vCPUs (AMD EPYC).", "HSE06 relaxation of the host's own cell in our DFT code (20 atoms): 90 s on 8 vCPUs (AMD EPYC).", "HSE06 band edges of the host in our DFT code (20 atoms): 42 s on 8 vCPUs (Intel Xeon).", "DD-RSH-CAM single point, with a search for lower states, in our DFT code (60 atoms): 271 s on 8 vCPUs (AMD EPYC).", "DD-RSH-CAM relaxation, with a search for lower states, in our DFT code, 3 runs (60 atoms): 269 to 917 s each on 8 vCPUs (AMD EPYC, Intel Xeon).", "DD-RSH-CAM band edges of the host in our DFT code (20 atoms): 33 s on 16 vCPUs (AMD EPYC).", "DD-RSH-CAM relaxation of the host's own cell in our DFT code (20 atoms): 147 s on 8 vCPUs (AMD EPYC).", "DD-RSH-CAM band edges of the host in our DFT code (20 atoms): 92 s on 8 vCPUs (AMD EPYC).", "HSE06 single point of a reference in our DFT code, 2 runs (3 to 32 atoms): 17 to 44 s each on 8 vCPUs (AMD EPYC).", "r²SCAN+rVV10 single point, with a search for lower states, in our DFT code, 3 runs (60 atoms): 104 to 141 s each on 8 vCPUs (Intel Xeon).", "r²SCAN+rVV10 single point of a reference in our DFT code, 2 runs (3 to 32 atoms): 3 to 9 s each on 8 vCPUs (AMD EPYC, Intel Xeon)."]}